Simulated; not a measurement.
{"material": "Bi(0001) on LaGaO₃(010) (orthorhombic perovskite structure)", "family": "metal films on oxides and halides", "design": {"metal": "Bi(0001)", "substrate": "LaGaO3(010)"}, "interface": "Bi(0001) on LaGaO₃(010) (orthorhombic perovskite structure)", "metal_structure": "α-arsenic", "model": "A clean film on a clean face, at 0 K. It is strained to a common cell with at least six of its atoms to a layer, and never to a smaller one or a multiple of that, even where the two lattices match, so it usually meets the face at many different sites. The work of adhesion is the work to part them, or twice the metal's surface energy if that is less. The contact angle follows from it by the Young–Dupré equation.", "method": "r²SCAN+rVV10 with PAW at 450 eV, in the DFT code. The learned potential PET-MAD searched for the face's reconstruction and the film's placing, and DFT relaxed the lowest that it found, with the ceramic's lower half held and the film's outer layers rigid. There is no dipole correction. The ceramic's surface energy is that of the lowest reconstruction that PET-MAD found in short searches of the face's smallest cell and of larger ones, by r²SCAN+rVV10, with its own PAW datasets and a smooth cutoff centred on 540 eV. It was relaxed on the slab's top, and the underside's share was taken off, so that the value is for a slab with it on both faces. A longer search might lower it. Each material's crystal, the ceramic's surface energy, the metal's and an insulator's band edges were calculated once beforehand, and aren't among this design's timed runs. The crystals and edges are from the DFT code, and a surface energy whose method isn't given above is from the DFT code.", "check_against_measurements": {"summary": "The work of adhesion was compared with published wetting, mostly read at second hand (Harding 1970, Ogino 1973, Li 1992, Gladkikh 2015, and others). Nearly all is of liquid drops, whose works were divided by 0.78, the median ratio of the liquids' measured tensions to the calculated surface energies. On 46 pairs, changes were 0.73 J/m² off, against 0.84 for predicting none, but changes of substrate alone were no better than predicting none, and Fe, Co and Ni on silica came out about 1 J/m² too low. So the least change is supported only for a change of metal. A single contact angle, fitted to all pairs, does better, at 0.60. Pairs that reacted in the laboratory were left out, though some are allowed here, such as Ti on MgO. The angle was not scored, and the height and the barrier are unchecked. Three pairs that were found later, on Y₂O₃ and BaTiO₃, were missed by 0.4 to 0.6 J/m², and leave those figures nearly as they are. Only 16 of the listed crystals were compared, so the rest are unchecked, as are films of Sb, Bi and compounds.", "properties": {"work of adhesion": {"bar": "missed, with an error in a change of 0.73 J/m² where at most 0.45 was allowed, and 73% of signs right where 80% were needed", "least_change_taken_as_resolved": "0.8 J/m²"}}, "failed": {"a work of adhesion's change between two substrates": "an error in a change of 0.68 J/m², against a bar of 0.45 and 0.60 for predicting no change"}}, "warnings": ["This face is polar, so half of its outermost plane was moved to the slab's other side. A real one may be compensated otherwise.", "There is no spin–orbit coupling, which weakens the bonds of metallic bismuth, and lowers the conduction edge of a compound of lead or bismuth."], "caution": "Some of these results are doubtful; see the notes after them.", "work_of_adhesion_J_per_m2": null, "work_to_part_J_per_m2": null, "work_to_part_before_sides_relax_J_per_m2": null, "work_to_part_by_PET_MAD_J_per_m2": null, "given_back_as_sides_relax_J_per_m2": null, "contact_angle_degrees": null, "metal_surface_energy_J_per_m2": 0.31, "ceramic_surface_energy_mean_of_both_faces_J_per_m2": 1.6, "first_layer_above_highest_ceramic_atom_angstrom": null, "first_layer_to_nearest_ceramic_atom": null, "in_the_top_angstrom_of_a_cell_of_the_bare_face": "2 O and 1 Ga, for the reconstruction under the film", "area_angstrom2": 120.7, "film_principal_strains": [0.0583, -0.079], "angle_as_laid_between_film_shortest_in_plane_bond_and_face_shortest_repeat_degrees": 9.5, "k_mesh": [3, 3, 1], "electron_barrier_with_HSE06_edges_eV": null, "ceramic_HSE06_gap_on_its_mesh_eV": 5.53, "barrier_range_over_the_middle_atoms_eV": null, "barrier_definition": "The bulk's HSE06 conduction edge, lined up on the electrostatic potential at the slab's middle atoms, less the slab's r²SCAN+rVV10 Fermi level. The range is the span of those atoms' line-ups. That span is between single sites of a thin, relaxed slab, and isn't the mean's error. In 173 test designs the innermost atoms alone moved the mean by at most about 0.25 eV.", "bulk_HSE06_and_r2SCAN_edges_seconds_on_16_CPUs": 175, "crystals": ["LaGaO₃ is indexed in Pnma, with a = 5.481 Å, b = 7.755 Å, c = 5.508 Å, as DFT relaxed it. It started from the Crystallography Open Database's entry 1526869, which PET-MAD relaxed first.", "Bi is indexed in R-3m, with a = 4.521 Å, c = 12.034 Å, as DFT relaxed it. It started from the Crystallography Open Database's entry 9009658, which PET-MAD relaxed first."], "structure_relaxed_by_PET_MAD": {"cell_angstrom": [[-11.015, 0.0, 0.0], [5.508, -10.962, 0.0], [0.0, 0.0, 38.924]], "elements": ["Ga", "Ga", "Ga", "Ga", "O", "O", "O", "O", "O", "O", "O", "O", "La", "La", "La", "La", "La", "La", "La", "La", "O", "O", "O", "O", "O", "O", "O", "O", "O", "O", "O", "O", "O", "O", "O", "O", "Ga", "Ga", "Ga", "Ga", "Ga", "Ga", "Ga", "Ga", "O", "O", "O", "O", "O", "O", "O", "O", "La", "La", "La", "La", "La", "La", "La", "La", "O", "O", "O", "O", "O", "O", "O", "O", "O", "O", "O", "O", "O", "O", "O", "O", "Ga", "Ga", "Ga", "Ga", "Ga", "Ga", "Ga", "Ga", "O", "O", "O", "O", "O", "O", "O", "O", "La", "La", "La", "La", "La", "La", "La", "La", "O", "O", "O", "O", "O", "O", "O", "O", "O", "O", "O", "O", "O", "O", "O", "O", "Ga", "Ga", "Ga", "Ga", "Ga", "Ga", "Ga", "Ga", "O", "O", "O", "O", "O", "O", "O", "O", "La", "La", "La", "La", "La", "La", "La", "La", "O", "O", "O", "O", "O", "O", "O", "O", "O", "O", "O", "O", "O", "O", "O", "O", "Ga", "Ga", "Ga", "Ga", "Bi", "Bi", "Bi", "Bi", "Bi", "Bi", "Bi", "Bi", "Bi", "Bi", "Bi", "Bi", "Bi", "Bi", "Bi", "Bi", "Bi", "Bi", "Bi", "Bi", "Bi", "Bi", "Bi", "Bi", "Bi", "Bi", "Bi", "Bi", "Bi", "Bi", "Bi", "Bi", "Bi", "Bi", "Bi", "Bi", "Bi", "Bi", "Bi", "Bi", "Bi", "Bi"], "positions_angstrom": [[-3.056, -2.47, 5.793], [-8.564, -2.47, 5.793], [2.451, -7.952, 5.793], [-3.056, -7.952, 5.793], [-4.305, -3.659, 6.017], [1.203, -3.659, 6.017], [1.203, -9.14, 6.017], [-4.305, -9.14, 6.017], [-2.626, -0.841, 5.5], [-8.134, -0.841, 5.5], [2.881, -6.322, 5.5], [-2.626, -6.322, 5.5], [-2.765, -5.282, 7.557], [-8.273, -5.282, 7.557], [2.742, -10.763, 7.557], [-2.765, -10.763, 7.557], [-5.513, -2.601, 7.788], [-0.005, -2.601, 7.788], [-0.005, -8.082, 7.788], [-5.513, -8.082, 7.788], [-0.364, -0.149, 7.71], [-5.872, -0.149, 7.71], [-5.872, -5.63, 7.71], [-0.364, -5.63, 7.71], [-2.316, -2.779, 7.572], [-7.824, -2.779, 7.572], [3.191, -8.26, 7.572], [-2.316, -8.26, 7.572], [-3.9, -1.188, 9.303], [-9.407, -1.188, 9.303], [1.608, -6.669, 9.303], [-3.9, -6.669, 9.303], [-4.266, -3.915, 9.35], [1.241, -3.915, 9.35], [1.241, -9.396, 9.35], [-4.266, -9.396, 9.35], [-2.745, -2.719, 9.644], [-8.252, -2.719, 9.644], [2.762, -8.2, 9.644], [-2.745, -8.2, 9.644], [0.005, -5.475, 9.578], [-5.502, -5.475, 9.578], [-5.502, -10.956, 9.578], [0.005, -10.956, 9.578], [-1.515, -4.224, 9.857], [-7.022, -4.224, 9.857], [3.993, -9.705, 9.857], [-1.515, -9.705, 9.857], [-1.212, -1.539, 9.954], [-6.719, -1.539, 9.954], [-6.719, -7.02, 9.954], [-1.212, -7.02, 9.954], [-2.72, -0.103, 11.526], [-8.227, -0.103, 11.526], [2.788, -5.584, 11.526], [-2.72, -5.584, 11.526], [-0.019, -2.857, 11.596], [-5.526, -2.857, 11.596], [-5.526, -8.338, 11.596], [-0.019, -8.338, 11.596], [-5.131, -5.432, 11.536], [0.376, -5.432, 11.536], [0.376, -10.913, 11.536], [-5.131, -10.913, 11.536], [-3.13, -2.695, 11.57], [-8.638, -2.695, 11.57], [2.377, -8.176, 11.57], [-3.13, -8.176, 11.57], [-1.256, -1.493, 13.217], [-6.764, -1.493, 13.217], [-6.764, -6.974, 13.217], [-1.256, -6.974, 13.217], [-1.498, -4.234, 13.217], [-7.005, -4.234, 13.217], [4.01, -9.715, 13.217], [-1.498, -9.715, 13.217], [0.0, -5.481, 13.499], [-5.508, -5.481, 13.499], [0.0, 0.0, 13.499], [-5.508, 0.0, 13.499], [-2.754, -2.74, 13.499], [-8.261, -2.74, 13.499], [2.754, -8.222, 13.499], [-2.754, -8.222, 13.499], [-4.244, -3.997, 13.797], [1.264, -3.998, 13.803], [1.259, -9.482, 13.792], [-4.248, -9.481, 13.799], [-4.019, -1.26, 13.786], [-9.525, -1.262, 13.788], [1.484, -6.74, 13.784], [-4.018, -6.742, 13.786], [-2.791, -5.368, 15.44], [-8.289, -5.379, 15.434], [2.723, -10.854, 15.424], [-2.794, -10.853, 15.442], [-5.457, -2.631, 15.469], [0.025, -2.635, 15.469], [0.046, -8.11, 15.446], [-5.486, -8.112, 15.45], [-0.371, -0.072, 15.444], [-5.895, -0.053, 15.451], [-5.887, -5.526, 15.436], [-0.383, -5.513, 15.445], [-2.374, -2.797, 15.488], [-7.886, -2.78, 15.485], [3.111, -8.264, 15.463], [-2.368, -8.283, 15.472], [-3.977, -1.222, 17.061], [-9.488, -1.2, 17.143], [1.505, -6.712, 17.077], [-4.009, -6.732, 17.068], [-4.261, -4.011, 17.093], [1.243, -3.994, 17.119], [1.235, -9.482, 17.106], [-4.27, -9.476, 17.108], [-2.78, -2.77, 17.484], [-8.256, -2.749, 17.423], [2.744, -8.239, 17.436], [-2.747, -8.232, 17.418], [0.014, -5.478, 17.37], [-5.471, -5.488, 17.37], [0.012, -0.008, 17.371], [-5.502, -0.026, 17.385], [-1.49, -4.276, 17.755], [-6.982, -4.289, 17.722], [4.039, -9.738, 17.66], [-1.51, -9.771, 17.733], [-1.17, -1.523, 17.746], [-6.68, -1.537, 17.743], [-6.714, -6.982, 17.67], [-1.2, -6.979, 17.693], [-2.757, -0.152, 19.246], [-8.139, -0.224, 19.422], [2.812, -5.679, 19.312], [-2.596, -5.625, 19.425], [0.08, -2.851, 19.41], [-5.643, -2.983, 19.468], [-5.402, -8.298, 19.257], [-0.044, -8.358, 19.322], [-4.95, -5.543, 19.462], [0.474, -5.438, 19.439], [0.436, -10.847, 19.422], [-5.069, -10.83, 19.575], [-3.219, -2.672, 19.35], [-8.647, -2.67, 19.291], [2.359, -8.15, 19.324], [-3.117, -8.065, 19.297], [0.496, -1.773, 21.676], [-6.651, -1.488, 20.984], [-5.931, -7.443, 21.349], [-1.181, -6.908, 21.017], [-0.967, -4.106, 21.285], [-6.999, -4.549, 20.939], [3.577, -11.081, 21.306], [-1.349, -9.682, 21.038], [0.097, -5.611, 21.357], [-5.613, -5.664, 21.333], [-0.122, -0.05, 21.41], [-5.567, -0.043, 21.314], [-3.412, -17.393, 23.011], [-5.226, -8.974, 23.202], [-6.271, -13.772, 23.14], [-13.027, -8.205, 22.634], [-9.189, -10.894, 23.244], [-9.521, -15.09, 23.024], [-2.359, -13.084, 23.069], [-4.062, -15.041, 24.842], [0.126, -17.087, 24.947], [-6.035, -11.208, 25.184], [-7.918, -16.84, 25.012], [-10.624, -8.481, 24.536], [-10.909, -12.967, 24.822], [-3.049, -10.694, 24.91], [-0.599, -15.739, 27.8], [-2.96, -7.909, 27.8], [-3.747, -12.607, 27.8], [-4.533, -17.305, 27.8], [-6.894, -9.475, 27.8], [-7.681, -14.173, 27.8], [-10.828, -11.041, 27.8], [-2.173, -17.827, 29.413], [-4.533, -9.997, 29.413], [-5.32, -14.695, 29.413], [-11.614, -8.431, 29.413], [-8.467, -11.563, 29.413], [-9.254, -16.261, 29.413], [-1.386, -13.129, 29.413], [-2.96, -15.217, 31.811], [0.187, -18.349, 31.811], [-6.107, -12.085, 31.811], [-6.894, -16.783, 31.811], [-9.254, -8.953, 31.811], [-10.041, -13.651, 31.811], [-2.173, -10.519, 31.811], [-0.599, -15.739, 33.424], [-2.96, -7.909, 33.424], [-3.747, -12.607, 33.424], [-4.533, -17.305, 33.424], [-6.894, -9.475, 33.424], [-7.681, -14.173, 33.424], [-10.828, -11.041, 33.424]]}, "structure_relaxed_by_DFT": {"cell_angstrom": [[-11.015, 0.0, 0.0], [5.508, -10.962, 0.0], [0.0, 0.0, 38.924]], "elements": ["Ga", "Ga", "Ga", "Ga", "O", "O", "O", "O", "O", "O", "O", "O", "La", "La", "La", "La", "La", "La", "La", "La", "O", "O", "O", "O", "O", "O", "O", "O", "O", "O", "O", "O", "O", "O", "O", "O", "Ga", "Ga", "Ga", "Ga", "Ga", "Ga", "Ga", "Ga", "O", "O", "O", "O", "O", "O", "O", "O", "La", "La", "La", "La", "La", "La", "La", "La", "O", "O", "O", "O", "O", "O", "O", "O", "O", "O", "O", "O", "O", "O", "O", "O", "Ga", "Ga", "Ga", "Ga", "Ga", "Ga", "Ga", "Ga", "O", "O", "O", "O", "O", "O", "O", "O", "La", "La", "La", "La", "La", "La", "La", "La", "O", "O", "O", "O", "O", "O", "O", "O", "O", "O", "O", "O", "O", "O", "O", "O", "Ga", "Ga", "Ga", "Ga", "Ga", "Ga", "Ga", "Ga", "O", "O", "O", "O", "O", "O", "O", "O", "La", "La", "La", "La", "La", "La", "La", "La", "O", "O", "O", "O", "O", "O", "O", "O", "O", "O", "O", "O", "O", "O", "O", "O", "Ga", "Ga", "Ga", "Ga", "Bi", "Bi", "Bi", "Bi", "Bi", "Bi", "Bi", "Bi", "Bi", "Bi", "Bi", "Bi", "Bi", "Bi", "Bi", "Bi", "Bi", "Bi", "Bi", "Bi", "Bi", "Bi", "Bi", "Bi", "Bi", "Bi", "Bi", "Bi", "Bi", "Bi", "Bi", "Bi", "Bi", "Bi", "Bi", "Bi", "Bi", "Bi", "Bi", "Bi", "Bi", "Bi"], "positions_angstrom": [[-3.056, -2.47, 5.793], [-8.564, -2.47, 5.793], [2.451, -7.952, 5.793], [-3.056, -7.952, 5.793], [-4.305, -3.659, 6.017], [1.203, -3.659, 6.017], [1.203, -9.14, 6.017], [-4.305, -9.14, 6.017], [-2.626, -0.841, 5.5], [-8.134, -0.841, 5.5], [2.881, -6.322, 5.5], [-2.626, -6.322, 5.5], [-2.765, -5.282, 7.557], [-8.273, -5.282, 7.557], [2.742, -10.763, 7.557], [-2.765, -10.763, 7.557], [-5.513, -2.601, 7.788], [-0.005, -2.601, 7.788], [-0.005, -8.082, 7.788], [-5.513, -8.082, 7.788], [-0.364, -0.149, 7.71], [-5.872, -0.149, 7.71], [-5.872, -5.63, 7.71], [-0.364, -5.63, 7.71], [-2.316, -2.779, 7.572], [-7.824, -2.779, 7.572], [3.191, -8.26, 7.572], [-2.316, -8.26, 7.572], [-3.9, -1.188, 9.303], [-9.407, -1.188, 9.303], [1.608, -6.669, 9.303], [-3.9, -6.669, 9.303], [-4.266, -3.915, 9.35], [1.241, -3.915, 9.35], [1.241, -9.396, 9.35], [-4.266, -9.396, 9.35], [-2.745, -2.719, 9.644], [-8.252, -2.719, 9.644], [2.762, -8.2, 9.644], [-2.745, -8.2, 9.644], [0.005, -5.475, 9.578], [-5.502, -5.475, 9.578], [-5.502, -10.956, 9.578], [0.005, -10.956, 9.578], [-1.515, -4.224, 9.857], [-7.022, -4.224, 9.857], [3.993, -9.705, 9.857], [-1.515, -9.705, 9.857], [-1.212, -1.539, 9.954], [-6.719, -1.539, 9.954], [-6.719, -7.02, 9.954], [-1.212, -7.02, 9.954], [-2.72, -0.103, 11.526], [-8.227, -0.103, 11.526], [2.788, -5.584, 11.526], [-2.72, -5.584, 11.526], [-0.019, -2.857, 11.596], [-5.526, -2.857, 11.596], [-5.526, -8.338, 11.596], [-0.019, -8.338, 11.596], [-5.131, -5.432, 11.536], [0.376, -5.432, 11.536], [0.376, -10.913, 11.536], [-5.131, -10.913, 11.536], [-3.13, -2.695, 11.57], [-8.638, -2.695, 11.57], [2.377, -8.176, 11.57], [-3.13, -8.176, 11.57], [-1.256, -1.493, 13.217], [-6.764, -1.493, 13.217], [-6.764, -6.974, 13.217], [-1.256, -6.974, 13.217], [-1.498, -4.234, 13.217], [-7.005, -4.234, 13.217], [4.01, -9.715, 13.217], [-1.498, -9.715, 13.217], [0.0, -5.481, 13.499], [-5.508, -5.481, 13.499], [0.0, 0.0, 13.499], [-5.508, 0.0, 13.499], [-2.754, -2.74, 13.499], [-8.261, -2.74, 13.499], [2.754, -8.222, 13.499], [-2.754, -8.222, 13.499], [-4.248, -3.994, 13.778], [1.26, -3.991, 13.78], [1.26, -9.476, 13.775], [-4.249, -9.472, 13.782], [-4.016, -1.255, 13.769], [-9.52, -1.253, 13.773], [1.49, -6.736, 13.77], [-4.015, -6.734, 13.773], [-2.77, -5.383, 15.426], [-8.287, -5.386, 15.433], [2.734, -10.863, 15.405], [-2.783, -10.856, 15.429], [-5.469, -2.641, 15.441], [0.022, -2.639, 15.444], [0.035, -8.116, 15.43], [-5.483, -8.119, 15.441], [-0.378, -0.051, 15.422], [-5.894, -0.042, 15.423], [-5.9, -5.527, 15.431], [-0.368, -5.519, 15.434], [-2.37, -2.79, 15.462], [-7.878, -2.793, 15.462], [3.128, -8.264, 15.448], [-2.367, -8.261, 15.455], [-3.992, -1.233, 17.047], [-9.515, -1.219, 17.082], [1.51, -6.741, 17.062], [-4.016, -6.732, 17.047], [-4.243, -4.017, 17.034], [1.248, -3.982, 17.075], [1.25, -9.496, 17.067], [-4.238, -9.489, 17.082], [-2.775, -2.766, 17.436], [-8.256, -2.762, 17.4], [2.754, -8.247, 17.406], [-2.752, -8.206, 17.408], [0.058, -5.48, 17.372], [-5.468, -5.478, 17.362], [0.015, -0.002, 17.348], [-5.494, -0.017, 17.344], [-1.451, -4.256, 17.713], [-6.985, -4.286, 17.725], [4.057, -9.726, 17.635], [-1.479, -9.73, 17.678], [-1.209, -1.505, 17.693], [-6.714, -1.501, 17.661], [-6.713, -6.986, 17.677], [-1.214, -6.948, 17.672], [-2.762, -0.142, 19.206], [-8.142, -0.159, 19.326], [2.944, -5.772, 19.409], [-2.602, -5.514, 19.373], [0.11, -2.812, 19.315], [-5.621, -2.902, 19.379], [-5.406, -8.304, 19.253], [-0.013, -8.324, 19.247], [-4.953, -5.454, 19.397], [0.593, -5.479, 19.381], [0.412, -10.907, 19.385], [-5.074, -10.873, 19.464], [-3.232, -2.731, 19.297], [-8.633, -2.594, 19.257], [2.344, -8.242, 19.297], [-3.142, -8.093, 19.288], [0.599, -1.819, 21.61], [-6.722, -1.428, 20.965], [-6.404, -7.183, 21.006], [-1.186, -6.868, 20.917], [-0.988, -4.114, 21.085], [-6.927, -4.327, 20.948], [3.648, -11.481, 21.194], [-1.337, -9.632, 20.946], [0.116, -5.591, 21.265], [-5.615, -5.572, 21.276], [-0.096, -0.112, 21.3], [-5.591, -0.01, 21.28], [-3.498, -17.457, 23.022], [-5.279, -9.134, 23.152], [-6.38, -13.715, 22.945], [-13.153, -8.159, 22.412], [-9.333, -10.915, 23.299], [-9.447, -15.049, 22.919], [-2.412, -13.326, 22.746], [-4.291, -15.083, 24.747], [0.101, -17.133, 24.704], [-5.98, -11.36, 25.045], [-7.919, -16.825, 24.902], [-10.869, -8.49, 24.434], [-11.034, -13.082, 24.7], [-3.012, -10.812, 24.572], [-0.805, -15.803, 27.485], [-3.165, -7.973, 27.485], [-3.952, -12.671, 27.485], [-4.739, -17.369, 27.485], [-7.099, -9.539, 27.485], [-7.886, -14.237, 27.485], [-11.033, -11.105, 27.485], [-2.378, -17.891, 29.098], [-4.739, -10.061, 29.098], [-5.525, -14.759, 29.098], [-11.82, -8.495, 29.098], [-8.673, -11.627, 29.098], [-9.459, -16.325, 29.098], [-1.591, -13.193, 29.098], [-3.165, -15.281, 31.496], [-0.018, -18.413, 31.496], [-6.312, -12.149, 31.496], [-7.099, -16.847, 31.496], [-9.459, -9.017, 31.496], [-10.246, -13.715, 31.496], [-2.378, -10.583, 31.496], [-0.805, -15.803, 33.109], [-3.165, -7.973, 33.109], [-3.952, -12.671, 33.109], [-4.739, -17.369, 33.109], [-7.099, -9.539, 33.109], [-7.886, -14.237, 33.109], [-11.033, -11.105, 33.109]]}, "notes_on_the_results": {"warnings": ["The first layer's atoms have moved sideways against one another by 0.6 Å in rms, so that layer has turned or rearranged under the rest of the film, and the results are for that structure.", "To fit the cell, the film is strained by over 7% in one direction, far more than a thick film would hold.", "The film wasn't laid on the reconstruction whose surface energy is given, but on a costlier one. On the lower one its height, its structure and any barrier could differ a good deal."], "why_null": "Values of work_of_adhesion_J_per_m2, work_to_part_J_per_m2, work_to_part_before_sides_relax_J_per_m2, work_to_part_by_PET_MAD_J_per_m2, given_back_as_sides_relax_J_per_m2, contact_angle_degrees, electron_barrier_with_HSE06_edges_eV, barrier_range_over_the_middle_atoms_eV, first_layer_above_highest_ceramic_atom_angstrom and first_layer_to_nearest_ceramic_atom that aren't known to be sound are left out."}, "run_times": ["search of a film's placings with PET-MAD (202 atoms): 426 s on 16 vCPUs (AMD EPYC).", "r²SCAN+rVV10 relaxation of a slab (202 atoms): 1,394 s on 60 vCPUs (Intel Xeon).", "r²SCAN+rVV10 relaxation of a slab, 5 runs (42 to 160 atoms): 81 to 3,758 s each on 16 vCPUs (AMD EPYC).", "r²SCAN+rVV10 levels of a slab (202 atoms): 207 s on 60 vCPUs (Intel Xeon)."]}